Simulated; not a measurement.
{"material": "amorphous Si₅₂Sr₁₇Al₁₆Y₁₅ oxynitride with 7% N", "family": "silicate glasses and oxynitrides", "design": {"base": "Si", "second": "Al", "second_percent": 16, "third": "Sr", "third_percent": 17, "fourth": "Y", "fourth_percent": 15, "nitrogen": 7}, "nominal_atomic_percent": {"Al": 6.11, "N": 4.33, "O": 57.48, "Si": 19.86, "Sr": 6.49, "Y": 5.73}, "method": "One cell of this glass, which learned potentials quenched from the melt and DFT then relaxed. One cell's values scatter about the glass's. Springs kept the hot anions from pairing. So fast a quench leaves more disorder than a real glass has, and the composition may really crystallise or unmix. VASP then calculated the cells in r²SCAN+rVV10 at one k-point, without spin. A cell counts as relaxed if no force is over 0.15 eV/Å. A learned potential proposes how the ions follow a strain or a field, and directions in which it slides are pinned. That can leave one cell's modulus a fifth too high. The moduli are Voigt's averages, an upper bound. Neighbours are counted within 1.32 times the cation's usual distance to its three nearest anions, and their means are over the cations. The mean bond length averages each kind of bond's median. The formation energy is from the elements' crystals and molecules, whose runs had their own cutoff and k-meshes, with no correction. The electrons' responses are plain r²SCAN's. The spectrum is of independent electrons on a finer mesh, with the empty bands raised by HSE06's shift. Tauc's line is fitted where α is 30,000 to 200,000 per cm, and no gap is given where it ends well below the cells' lowest transitions. The index is at 633 nm, from ε∞ in a finite field, with that spectrum's dispersion.", "check_against_measurements": {"summary": "Against measurements on dense films and bulk glasses of oxides and oxynitrides, this method's mean error, and its root-mean-square error in a change, were: density 1% low and 5% (45 cases); Young's modulus 18% low and 21% (29 cases); index 1% high and 3% (34 cases); dielectric constant κ 3% low and 37% (76 cases); Tauc gap 13% low and 23% (31 cases, and 1 with no value). Over amorphous materials of all sorts, they were 1% high and 2% for 50 bond lengths, and 1% high and 13% for 53 coordination numbers. No formation energy or thermal conductivity was compared.", "properties": {"density": {"bar": "met", "least_change_taken_as_resolved": "12%"}, "Young's modulus": {"bar": "missed, with an error in a change of 21% (23% among films), against a bar of 11% and 64% for predicting no change", "least_change_taken_as_resolved": "26%"}, "refractive index": {"bar": "missed, with an error in a change of 4.1% among films, against a bar of 3.5% and 19% for predicting no change", "least_change_taken_as_resolved": "7%"}, "dielectric constant κ": {"bar": "missed, with an error in a change of 37% (45% among films), against a bar of 15% and 90% for predicting no change", "least_change_taken_as_resolved": "45%"}, "Tauc gap": {"bar": "missed, with an error in a change of 23%, against a bar of 9% and 39% for predicting no change", "least_change_taken_as_resolved": "26%"}, "mean bond length": {"bar": "missed, with an error in a change of 2.7% among films, against a bar of 2% and 22% for predicting no change", "least_change_taken_as_resolved": "4%"}, "mean coordination number": {"bar": "missed, with an error in a change of 13% (15% among films), against a bar of 10% and 69% for predicting no change", "least_change_taken_as_resolved": "17%"}}}, "atoms_in_the_cell": {"Al": 6, "N": 4, "O": 59, "Si": 20, "Sr": 7, "Y": 6}, "density_g_per_cm3": 3.249, "youngs_modulus_gpa": 94.739, "mean_coordination": 4.641, "mean_bond_length_angstrom": 1.993, "formation_energy_ev_per_atom": -3.132, "static_dielectric_constant": 7.337, "refractive_index": 1.64, "tauc_gap_ev": 6.138, "bulk_modulus_gpa": 69.265, "shear_modulus_gpa": 37.239, "electronic_dielectric_constant": 2.645, "hse06_gap_between_levels_at_gamma_ev": 4.839, "failures": [], "structure_from_the_learned_potential": {"cubic_cell_side_angstrom": 11.373, "positions_angstrom": {"Al": [[1.456, 8.089, 5.941], [7.682, 2.961, 4.084], [9.124, 9.322, 5.022], [9.128, 3.769, 1.944], [10.741, 10.467, 10.475], [9.012, 7.278, 7.42]], "N": [[9.411, 2.649, 3.45], [9.959, 3.187, 0.385], [1.605, 8.724, 4.163], [7.388, 3.93, 2.518]], "O": [[5.875, 11.162, 6.319], [5.472, 0.237, 0.262], [0.653, 4.19, 7.077], [9.592, 10.156, 6.646], [5.071, 10.962, 3.822], [7.664, 7.532, 8.558], [10.261, 8.142, 8.333], [7.483, 10.219, 4.471], [0.524, 6.649, 6.095], [7.866, 10.511, 1.877], [3.411, 6.933, 3.098], [5.147, 8.476, 8.035], [3.711, 6.22, 8.231], [0.653, 2.666, 3.957], [2.639, 2.989, 8.224], [1.899, 1.929, 6.078], [7.116, 10.181, 8.477], [6.96, 4.01, 10.441], [4.938, 4.451, 3.51], [3.724, 4.295, 10.104], [3.03, 1.919, 3.512], [10.31, 0.605, 11.232], [1.098, 3.378, 10.347], [5.522, 6.141, 10.041], [10.824, 7.374, 0.894], [6.798, 1.48, 4.36], [3.115, 8.089, 6.478], [8.743, 7.809, 5.827], [6.08, 8.901, 10.432], [9.672, 5.628, 7.239], [5.407, 0.769, 8.818], [0.999, 9.975, 10.959], [6.161, 8.528, 2.641], [5.091, 2.788, 1.428], [7.329, 4.048, 5.45], [0.636, 4.897, 0.955], [7.885, 1.408, 10.872], [9.334, 9.487, 10.732], [10.493, 10.181, 4.228], [0.623, 10.382, 2.195], [10.56, 4.656, 4.98], [2.075, 8.309, 1.429], [7.782, 6.451, 0.043], [7.676, 1.271, 7.529], [5.618, 5.327, 1.051], [10.546, 5.326, 10.13], [5.263, 6.723, 6.051], [10.264, 2.226, 5.962], [1.393, 0.055, 4.427], [3.055, 10.643, 1.078], [0.749, 9.373, 6.841], [3.011, 4.241, 5.792], [9.745, 2.279, 9.176], [10.933, 10.728, 8.729], [8.737, 8.439, 3.385], [0.849, 6.418, 2.948], [9.845, 5.354, 2.321], [5.504, 4.304, 8.007], [3.293, 1.811, 10.512]], "Si": [[5.777, 4.087, 2.169], [1.968, 7.606, 2.923], [10.755, 9.521, 7.631], [6.53, 8.666, 8.889], [11.159, 6.081, 1.73], [1.812, 1.604, 4.495], [4.638, 5.163, 9.059], [4.314, 7.332, 7.216], [6.624, 5.435, 11.082], [10.535, 3.031, 4.609], [0.676, 10.107, 3.846], [2.601, 3.089, 9.839], [11.208, 4.191, 11.036], [7.505, 9.345, 2.919], [6.295, 0.034, 4.764], [9.443, 1.929, 10.725], [2.054, 3.402, 6.782], [1.659, 9.852, 1.044], [11.07, 5.322, 6.409], [6.498, 0.211, 7.787]], "Sr": [[2.52, 4.416, 3.198], [8.034, 3.826, 8.049], [8.377, 6.097, 4.098], [9.886, 0.459, 2.324], [4.77, 7.633, 0.907], [3.646, 10.9, 9.99], [4.529, 8.636, 4.478]], "Y": [[5.201, 4.567, 5.734], [9.798, 0.922, 7.486], [5.666, 2.188, 10.653], [9.577, 7.263, 10.548], [4.354, 0.765, 2.099], [7.398, 10.613, 11.131]]}}, "structure_relaxed_by_dft": {"cubic_cell_side_angstrom": 11.363, "positions_angstrom": {"Al": [[1.444, 8.095, 5.93], [7.684, 2.938, 4.061], [9.095, 9.295, 5.023], [9.127, 3.767, 1.927], [10.731, 10.459, 10.461], [8.989, 7.254, 7.426]], "N": [[9.422, 2.658, 3.433], [9.966, 3.184, 0.377], [1.593, 8.735, 4.153], [7.383, 3.894, 2.485]], "O": [[5.867, 11.164, 6.315], [5.473, 0.246, 0.276], [0.659, 4.195, 7.061], [9.55, 10.145, 6.633], [5.045, 10.938, 3.821], [7.649, 7.507, 8.568], [10.243, 8.13, 8.324], [7.453, 10.177, 4.463], [0.507, 6.664, 6.096], [7.853, 10.493, 1.873], [3.413, 6.937, 3.098], [5.138, 8.446, 8.017], [3.697, 6.194, 8.224], [0.678, 2.727, 3.995], [2.655, 3.022, 8.226], [1.907, 1.915, 6.104], [7.116, 10.149, 8.452], [6.972, 4.019, 10.433], [4.95, 4.458, 3.516], [3.753, 4.28, 10.12], [3.027, 1.91, 3.526], [10.314, 0.607, 11.22], [1.114, 3.375, 10.351], [5.525, 6.148, 10.035], [10.834, 7.385, 0.903], [6.808, 1.45, 4.325], [3.102, 8.057, 6.453], [8.722, 7.781, 5.831], [6.059, 8.911, 10.42], [9.663, 5.612, 7.257], [5.439, 0.767, 8.832], [0.992, 9.959, 10.944], [6.147, 8.503, 2.627], [5.051, 2.803, 1.425], [7.332, 4.023, 5.429], [0.653, 4.897, 0.968], [7.887, 1.414, 10.868], [9.317, 9.486, 10.723], [10.446, 10.154, 4.209], [0.603, 10.378, 2.186], [10.53, 4.688, 4.974], [2.069, 8.304, 1.429], [7.782, 6.472, 0.059], [7.699, 1.252, 7.518], [5.613, 5.336, 1.052], [10.556, 5.339, 10.139], [5.258, 6.687, 6.041], [10.242, 2.274, 5.964], [1.311, 0.089, 4.427], [3.045, 10.642, 1.087], [0.72, 9.383, 6.806], [3.015, 4.232, 5.774], [9.746, 2.274, 9.157], [10.901, 10.711, 8.718], [8.72, 8.404, 3.379], [0.852, 6.412, 2.962], [9.835, 5.353, 2.308], [5.514, 4.296, 8.005], [3.302, 1.801, 10.509]], "Si": [[5.772, 4.089, 2.162], [1.965, 7.61, 2.927], [10.719, 9.511, 7.613], [6.514, 8.645, 8.88], [11.156, 6.082, 1.738], [1.8, 1.616, 4.512], [4.646, 5.157, 9.059], [4.3, 7.301, 7.2], [6.63, 5.444, 11.08], [10.524, 3.065, 4.602], [0.645, 10.105, 3.84], [2.616, 3.088, 9.843], [11.213, 4.188, 11.036], [7.496, 9.317, 2.906], [6.282, 0.016, 4.753], [9.447, 1.931, 10.71], [2.061, 3.407, 6.78], [1.65, 9.847, 1.043], [11.054, 5.329, 6.408], [6.511, 0.201, 7.781]], "Sr": [[2.539, 4.416, 3.176], [8.038, 3.794, 8.022], [8.355, 6.08, 4.082], [9.863, 0.462, 2.308], [4.761, 7.639, 0.891], [3.674, 10.883, 10.006], [4.548, 8.612, 4.474]], "Y": [[5.212, 4.527, 5.731], [9.821, 0.931, 7.461], [5.668, 2.2, 10.649], [9.581, 7.27, 10.55], [4.347, 0.775, 2.102], [7.389, 10.61, 11.115]]}}, "run_times": ["melt and quench on the learned potential PET-MAD-S 1.6 (with VASP's single points, to correct its pressure), 6 runs (97 to 102 atoms): 6,257 to 7,250 s each on 4 vCPUs (AMD EPYC).", "r²SCAN+rVV10 relaxation in VASP, 6 runs (97 to 102 atoms): 404 to 1,417 s each on 16 vCPUs (AMD EPYC, Intel Xeon).", "r²SCAN response to a field in VASP, 4 runs (100 to 102 atoms): 1,062 to 1,861 s each on 16 vCPUs (AMD EPYC, Intel Xeon).", "r²SCAN+rVV10 force constants in VASP, 4 runs (100 to 102 atoms): 650 to 785 s each on 16 vCPUs (AMD EPYC).", "r²SCAN+rVV10 elastic constants in VASP, 6 runs (97 to 102 atoms): 759 to 1,596 s each on 16 vCPUs (AMD EPYC, Intel Xeon).", "HSE06 levels in VASP, 4 runs (100 to 102 atoms): 195 to 264 s each on 16 vCPUs (AMD EPYC, Intel Xeon).", "r²SCAN optical spectrum in VASP, 4 runs (100 to 102 atoms): 510 to 1,736 s each on 16 vCPUs (AMD EPYC, Intel Xeon)."]}